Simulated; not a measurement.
{"formula": "BaSrCu2Se2F2", "space_group": "P4mm", "property": "point defect", "of": {"defect": "Se vacancy", "site": ["Se", "1a", 0, 0, 0.501]}, "method": {"name": "r²SCAN supercell at one k-point, searched from several starting structures in PBEsol, corrected for its size, and set against HSE06's band edges", "program": "VASP 6.6.1, with our DFT code for the band edges and the permittivity, and pydefect 0.10.1 for the correction", "known_error": "Seven anion vacancies' levels were 0.6 eV from measured ones on average; formation energies were 0.5 eV off for Schottky and Frenkel pairs, nearly all in halides, and a like calculation of neutral oxygen vacancies was 0.8 eV off."}, "notes": ["F₂ is taken as no richer than at 1000 K and 1 bar, and all else is at 0 K.", "The remaining notes are on the crystal's structure and ground state.", "r²SCAN puts Cu's and Ag's filled d levels too high, so such a compound's gap is typically 0.6 to 1.1 eV too narrow, and can close."], "caution": "Some of these results are doubtful; see the notes after them.", "values": {"host_band_gap_eV": 2.53, "stable_charges": [2, 0, -1, -2], "transition_levels": [{"charges": "+2/0", "above_valence_band_eV": 0.49, "below_conduction_band_eV": 2.03}, {"charges": "0/-1", "above_valence_band_eV": 2.33, "below_conduction_band_eV": 0.2}, {"charges": "-1/-2", "above_valence_band_eV": 2.42, "below_conduction_band_eV": 0.11}], "formation_energy_with_fermi_level_at_valence_band_top_eV": {"+2": 1.36, "+1": 2.31, "0": 2.35, "-1": 4.68, "-2": 7.09}, "formation_energy_with_fermi_level_in_mid_gap_eV": 2.35, "growth_for_these_energies": {"favours_the_defect": "most", "chemical_potentials_from_elements_at_0_K_eV": {"Se": -0.54}, "in_equilibrium_with": ["the phases into which the crystal would decompose, in its place", "elemental Cu", "solid BaCuSeF from the Materials Project", "solid SrCuSeF from the Materials Project", "solid BaSe from the Materials Project", "solid SrF₂ from the Materials Project"]}, "opposite_growth": {"chemical_potentials_from_elements_at_0_K_eV": {"Se": -0.34}, "in_equilibrium_with": ["the phases into which the crystal would decompose, in its place", "solid BaCuSeF from the Materials Project", "solid SrCuSeF from the Materials Project", "solid SrF₂ from the Materials Project", "solid Cu₃Se₂ from the Materials Project", "solid BaCuSe₂ (structure by analogy)"], "adds_to_formation_energy_eV": 0.2}, "unpaired_electrons": {"+2": 0, "0": 0, "-1": 1, "-2": 0}, "capture_of_a_carrier": {"charge_before": 2, "captures": "electron", "zero_phonon_line_eV": 1.57, "relaxation_energy_eV": 0.64, "mean_phonon_energy_meV": 14, "huang_rhys_factor": 45.7, "classical_barrier_to_nonradiative_capture_eV": 0.34, "emission_peak_if_radiative_eV": 0.93, "emission_width_at_300_K_eV": 0.43}}, "structure": {"cell": {"a": 4.134, "c": 9.022}, "sites": [["Ba", "1a", 0, 0, 0], ["Sr", "1b", 0.5, 0.5, 0.3323], ["Cu", "2c", 0.5, 0, 0.659], ["Se", "1a", 0, 0, 0.501], ["Se", "1b", 0.5, 0.5, 0.8199], ["F", "2c", 0.5, 0, 0.1803]], "relaxed_in": "r²SCAN", "starting_structure": "a calculated one from the Open Quantum Materials Database"}, "ground_state": {"method": "r²SCAN", "program": "our DFT code", "energy_above_hull_meV_per_atom": 6, "magnetic_order": "none"}, "notes_on_the_results": {"notes": ["Charges from +2 to −2 were calculated, in a supercell of 64 atoms whose images lie 11.7 Å apart. There, at one mean-value k-point, away from Γ, VASP relaxed 13 defect structures with PBEsol, and then, with r²SCAN, the best at each charge that the defect held. A relaxation stops, often at its first step in the second functional, once it is predicted to gain under 4 meV more in the first or 8 meV in the second, and that gain is counted. One that runs out of steps may have up to 50 meV left. The size correction (after Kumagai and Oba) uses a static permittivity of 11.9 to 13.1 by axis. Of two sites it is on the one that is lowest at a charge of +2, by 0.27 eV in PBEsol. Its other charges were started only there, and on another site its levels may differ.", "Aligned by the mean electrostatic potential, HSE06's valence-band top lies 0.63 eV below r²SCAN's, and its conduction-band bottom 0.09 eV above r²SCAN's, whose gap is 1.80 eV with the supercell's settings. Unless it is said below, a deep level stays put while those edges move, so its depth changes by that edge's shift.", "The level (+2/0) takes more than one electron at once (negative U), and there the charge +1 lies 0.46 eV higher.", "At a charge of +2, its 4 nearest Cu (at first 2.51 Å away) move about 0.6 Å outwards. At a charge of 0, its 4 nearest Cu (at first 2.51 Å away) move by 0.1 to 0.6 Å inwards. At a charge of −1, with one unpaired electron and 55% of the atoms' spin on four Cu, one Cu atom nearby moves 1.0 Å towards the site, and then has 3 Cu at 2.40 to 2.44 Å, 1 Se at 2.91 Å and 2 Sr at 3.39 Å, while one other Cu atom moves 0.9 Å towards the site. At a charge of −2, one Cu atom nearby moves 1.3 Å towards the site, and then has 3 Cu at 2.31 to 2.41 Å and 2 Sr at 3.14 to 3.17 Å, while one other Cu atom moves 1.1 Å towards the site.", "These energies put the crystal 6 meV per atom above its competing phases of other formulas, which is within the functional's error, so it is taken as level with them, which narrows the chemical potentials' range or fixes them.", "At a charge of +2 the defect can capture an electron from the conduction-band bottom, which frees 1.57 eV. The atoms then move, by 7.4 amu^½ Å in mass-weighted distance, and give 0.64 eV to phonons, so the emission peaks at 0.93 eV. Of that relaxation, 0.23 eV is the correction for the cell's size, mostly for the ions' polarisation beyond it. The motion and its forces are only those within the cell. By the forces that set off that motion, the phonons' mean energy is 14 meV, and so the Huang–Rhys factor is 46. That makes the band 0.22 eV wide at half its height in the cold, and 0.43 eV at 300 K. The two states' parabolas cross 0.34 eV up, which is the classical barrier to capture without light. Any error in HSE06's gap passes into these energies. This capture is at the level (+2/+1), 0.96 eV above the valence-band top and 1.57 eV below the conduction-band bottom. That isn't among the levels above, since the state at a charge of +1 misses being stable by 0.46 eV where it comes nearest. In that state, with one unpaired electron, its 4 nearest Cu (at first 2.51 Å away) move about 0.15 Å outwards. Stiff modes rule the phonons' mean energy, so the Huang–Rhys factor is a lower bound. In our tests in GaN, this method's emission peaks were 0.15 to 0.9 eV too low.", "That near the conduction-band bottom, and at so high a charge, (−1/−2) may not lie in the gap at all, given the error of the correction for the cell's size.", "The level (+2/0) lies inside r²SCAN's own valence band, and would leave the gap if it moved with that edge to HSE06's. The charge −1 is stable by only 0.04 eV, which is within this method's error, so it may not be stable at all. Only the nearest neighbours are listed, so longer bonds may be left out. HSE06 often makes so wide a gap too narrow, by a few tenths of an eV or, in the widest, by over 2 eV, so levels may lie further from one edge or both than is given, and one just inside the true gap may be missed. The edges' error also passes into the formation energies of charged states, and of those with a shallow or localised carrier."]}, "run_times": {"this_property": ["Our DFT code, r²SCAN single point (8 atoms, 64 k-points): 7 s on 4 vCPUs (Intel Xeon).", "Our DFT code, HSE06 single point (8 atoms, 64 k-points): 15 s on 16 vCPUs (AMD EPYC).", "Our DFT code, r²SCAN single point with band energies (8 atoms, 128 k-points, bands at 4 k-points): 12 s on 4 vCPUs (Intel Xeon).", "Our DFT code, r²SCAN DFPT Γ-point phonons, permittivity and Born charges with their ground state (8 atoms, 100 k-points, further k-points of its own for the field's response): 36 s on 16 vCPUs (AMD EPYC).", "pydefect, finite-size charge corrections, 16 runs: 2 to 3 s each on 4 vCPUs, summing to 33 s.", "Its runs, timed or not, include those on the perfect crystal, and any on an element, but not those behind its hull of competing phases."]}}